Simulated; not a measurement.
{"formula": "Ca4Ti4O11", "space_group": "P1", "property": "relaxed structure and formation energy", "method": {"name": "r²SCAN", "program": "dft", "known_error": "On oxides and halides in our tests, it missed measured formation enthalpies by 0.07 eV per atom and volumes by 1% on average. Its competing phases and elements may have used any of our builds. Put on one zero, their energies agreed within 0.13 meV per atom in nine of ten, but about one magnetic run in fifty ended in another state."}, "notes": ["A learned potential took the relaxation's first steps, and DFT finished it. No distortion of lower symmetry was looked for, except any that an order of spins or orbitals brings, so the crystal may be unstable against one.", "The hull is built from a list of measured and predicted phases of these elements, in the same method. Most of those were relaxed by a learned potential and then loosely by DFT, which in a few left the potential's cell as it was.", "In our tests the cohesive energies of 22 transition metals missed by 0.4 eV per atom on average, and a compound carries its elements' errors in proportion.", "The states at the Fermi level are averaged over about 0.1 eV.", "A label such as Ca1 counts that element's sites, in the structure's order.", "The formation energy is relative to fcc Ca, ω-Ti (lower in r²SCAN than its usual form) and O₂ molecules.", "Our list of phases has no other structure of this formula, so none was compared.", "Without a U, r²SCAN can turn an insulating oxide or halide with moments into a metal.", "r²SCAN can give a metal moments that are too large, or that the real one lacks, and can choose the wrong order."], "caution": "Some of these results are doubtful; see the notes after them.", "values": {"formation_energy_eV_per_atom": -3.301, "energy_above_hull_meV_per_atom": 56, "cohesive_energy_eV_per_atom": 6.37, "band_gap_eV": 0.0, "states_at_fermi_level_per_eV_per_atom": 0.22, "unenhanced_sommerfeld_coefficient_mJ_per_K2_per_mol_of_atoms": 0.52, "density_g_per_cm3": 3.89, "volume_Å3_per_atom": 11.87, "magnetic_order": "ferromagnetic", "kind_of_order_is_decided_in_this_method": true, "net_moment_μB_per_formula_unit": 1.98, "dimensions_of_bonding": 3, "is_polar": true, "nearest_neighbours_Å": {"Ti–O": 1.88, "Ca–O": 2.32}, "neighbours": {"Ca1": "10 O (8 at 2.32 to 2.70 and 2 at 3.07 to 3.12 Å) [1 more O at 3.28 Å]", "Ca2": "10 O (7 at 2.34 to 2.69 and 3 at 3.07 to 3.15 Å) [1 more O at 3.38 Å]", "Ca3": "9 O (7 at 2.33 to 2.69 and 2 at 3.05 to 3.09 Å) and 2 Ti at 3.07 and 3.12 Å [1 more O at 3.24 Å]", "Ca4": "7 O at 2.34 to 2.70 Å [1 more O at 3.08 Å]", "Ti1 and Ti2": "6 O at 1.95 to 1.99 Å [TiO₆ octahedron]", "Ti3 and Ti4": "5 O at 1.88 to 1.98 Å [TiO₅ square pyramid]", "O1, O6 and O11": "2 Ti at 1.93 to 1.98 Å (153 to 160° apart) and 4 Ca (2 at 2.34 to 2.48 and 2 at 3.05 to 3.09 Å)", "O2, O3, O4, O8, O9 and O10": "2 Ti at 1.95 to 1.98 Å (152 to 157° apart) and 3 Ca at 2.33 to 2.70 Å", "O5": "2 Ti at 1.93 and 1.99 Å (151° apart) and 2 Ca at 2.32 and 2.39 Å", "O7": "2 Ti at 1.88 and 1.90 Å (150° apart) and 3 Ca (1 at 2.37, 1 at 2.69 and 1 at 2.70 Å)"}, "shortest_distances_of_other_pairs_Å": {"Ca–Ti": 3.06, "Ca–Ca": 3.65, "Ti–Ti": 3.65}, "lowest_mixture_of_other_formulas": [{"formula": "CaTiO3", "space_group": "Pnma", "share_of_atoms": 0.526, "formation_energy_eV_per_atom": -3.447, "structure_is_from": "the Materials Project"}, {"formula": "Ca2TiO4", "space_group": "Pnma", "share_of_atoms": 0.368, "formation_energy_eV_per_atom": -3.386, "structure_is_by_analogy": true}, {"formula": "TiO", "space_group": "P-62m", "share_of_atoms": 0.105, "formation_energy_eV_per_atom": -2.804, "structure_is_from": "the Materials Project"}], "energy_above_that_mixture_meV_per_atom": 56}, "structure": {"cell": {"a": 5.387, "b": 5.472, "c": 7.652, "alpha": 89.98, "beta": 89.75, "gamma": 90.18}, "sites": [["Ca", "1a", 0, 0, 0], ["Ca", "1a", 0.0021, 0.0762, 0.4858], ["Ca", "1a", 0.5005, 0.5905, 0.484], ["Ca", "1a", 0.5144, 0.4963, 0.0123], ["Ti", "1a", 0.008, 0.539, 0.2442], ["Ti", "1a", 0.5025, 0.0435, 0.2461], ["Ti", "1a", 0.5128, 0.0232, 0.7502], ["Ti", "1a", 0.9872, 0.5487, 0.7471], ["O", "1a", 0.0828, 0.5545, 0.9921], ["O", "1a", 0.2075, 0.8318, 0.7051], ["O", "1a", 0.2145, 0.8316, 0.2813], ["O", "1a", 0.3001, 0.3348, 0.2855], ["O", "1a", 0.4246, 0.0689, 0.9927], ["O", "1a", 0.5699, 0.0299, 0.4992], ["O", "1a", 0.6983, 0.7375, 0.7893], ["O", "1a", 0.7149, 0.7524, 0.2127], ["O", "1a", 0.7966, 0.2444, 0.7829], ["O", "1a", 0.7976, 0.2504, 0.2073], ["O", "1a", 0.9389, 0.5162, 0.4986]], "relaxed_in": "r²SCAN", "before_relaxation": {"source": "a calculated one from the Open Quantum Materials Database", "space_group": "P1", "cell": {"a": 5.371, "b": 5.485, "c": 7.657, "alpha": 89.92, "beta": 89.75, "gamma": 89.92}, "sites": [["Ca", "1a", 0, 0, 0], ["Ca", "1a", 0.0045, 0.0851, 0.4856], ["Ca", "1a", 0.5017, 0.6013, 0.4865], ["Ca", "1a", 0.5196, 0.4992, 0.0143], ["Ti", "1a", 0.0111, 0.5453, 0.2449], ["Ti", "1a", 0.505, 0.0503, 0.2466], ["Ti", "1a", 0.5126, 0.031, 0.7511], ["Ti", "1a", 0.99, 0.553, 0.7482], ["O", "1a", 0.0916, 0.5614, 0.9926], ["O", "1a", 0.2076, 0.8399, 0.7031], ["O", "1a", 0.2138, 0.8402, 0.284], ["O", "1a", 0.3068, 0.3447, 0.2914], ["O", "1a", 0.4204, 0.0788, 0.9939], ["O", "1a", 0.575, 0.0359, 0.5003], ["O", "1a", 0.6964, 0.7408, 0.7937], ["O", "1a", 0.715, 0.757, 0.2115], ["O", "1a", 0.8008, 0.2492, 0.7859], ["O", "1a", 0.804, 0.2537, 0.2049], ["O", "1a", 0.936, 0.5198, 0.4994]]}}, "notes_on_the_results": {"notes": ["In r²SCAN+U the crystal comes out antiferromagnetic instead.", "Through its 7 to 10 O, each Ca shares faces with 1 to 4 Ca and 1 to 4 Ti, edges with 2 to 3 Ca and 4 Ti, and corners with 6 to 9 Ca and 0 to 3 Ti. Through its 5 to 6 O, each Ti shares faces with 1 to 5 Ca, edges with 2 to 6 Ca, and corners with 0 to 2 Ca and 5 to 6 Ti (Ti–O–Ti 150 to 160°).", "It has no gap, as the valence and conduction bands overlap, by at least 0.68 eV."]}, "run_times": {"relaxation_and_ground_state": ["The learned potential PET-MAD, first guess at the structure, which DFT may not use (19 atoms): 13 s on 4 vCPUs (AMD EPYC).", "r²SCAN single point, 2 runs (19 atoms): 48 s (36 k-points, spin-polarised) and 3.9 min (392 k-points) on 4 vCPUs (Intel Xeon).", "r²SCAN single point, 10 runs (19 atoms): from 13 s (108 k-points, light settings) to 96 s (392 k-points, spin-polarised) on 16 vCPUs (AMD EPYC), summing to 5.0 min.", "r²SCAN relaxation (19 atoms, 180 k-points, spin-polarised, 6 steps): 96 s on 16 vCPUs (AMD EPYC).", "r²SCAN relaxation (19 atoms, 180 k-points, 10 steps): 3.9 min on 4 vCPUs (Intel Xeon 6975P-C).", "r²SCAN single point with band energies, 3 runs (19 atoms, 392 k-points, spin-polarised): from 62 s (bands at 7 k-points) to 2.5 min (bands at 436 k-points) on 16 vCPUs (AMD EPYC), summing to 5.2 min.", "Together these used 3.7 vCPU-hours."]}}